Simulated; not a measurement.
{"series": "Cu adatoms on metals' bcc (211) faces", "what_changes": "the substrate's metal", "about": "These values are gathered from the members' own records, and the series may have further members that aren't given here. A pair of members is compared in the methods that have both. The methods disagree on it if two put it in opposite orders, each by more than any stated margin, and it's otherwise too close to tell if one is within that margin. Signs are counted likewise. A percentage is null where the mean size is within the margin. Agreement between methods doesn't show that they're right.", "quantities": [{"quantity": "barrier for hopping, in the easiest direction, in eV", "methods_and_checks": ["Plane-wave PAW in the DFT code. Sites and paths were searched on a learned potential that was corrected to each member's first method, and were converged in every semilocal one, while any hybrid's values are single points. A barrier for hopping is the highest saddle on the lowest route that was found from the adatom's lowest site to a copy of it, less that site's energy. On flat faces, mostly of metals, r²SCAN+rVV10's barriers have a median error of 26% against 87 measurements, which misses our mark of 20%."], "members": [{"member": "Mo(211)", "note": "Its own record lists a doubt.", "r²SCAN+rVV10": 0.349, "PBEsol": 0.324, "RPBE": 0.266}, {"member": "W(211)", "note": "Its own record lists a doubt.", "PBEsol": 0.361, "r²SCAN+rVV10": 0.368, "RPBE": 0.296}], "agreement": {"margin": 0.02, "all methods": {"on_each_member's_sign": {"agree": 2, "disagree": 0}, "on_each_pair's_order": {"agree": 0, "disagree": 0, "too_close_to_tell": 1}}, "PBEsol against r²SCAN+rVV10": {"on_each_member's_sign": {"agree": 2, "disagree": 0}, "on_each_pair's_order": {"agree": 0, "disagree": 0, "too_close_to_tell": 1}, "mean_difference": -0.016, "mean_absolute_difference_as_percent_of_the_mean_size": 4.5, "mean_absolute_difference_in_changes_between_members_as_percent_of_their_mean_size": null}, "RPBE against r²SCAN+rVV10": {"on_each_member's_sign": {"agree": 2, "disagree": 0}, "on_each_pair's_order": {"agree": 0, "disagree": 0, "too_close_to_tell": 1}, "mean_difference": -0.0775, "mean_absolute_difference_as_percent_of_the_mean_size": 21.6, "mean_absolute_difference_in_changes_between_members_as_percent_of_their_mean_size": null}}}, {"quantity": "barrier for hopping, in any other direction, in eV", "methods_and_checks": ["Plane-wave PAW in the DFT code. Sites and paths were searched on a learned potential that was corrected to each member's first method, and were converged in every semilocal one, while any hybrid's values are single points. A barrier for hopping is the highest saddle on the lowest route that was found from the adatom's lowest site to a copy of it, less that site's energy. On flat faces, mostly of metals, r²SCAN+rVV10's barriers have a median error of 26% against 87 measurements, which misses our mark of 20%."], "members": [{"member": "Mo(211)", "note": "Its own record lists a doubt.", "r²SCAN+rVV10": 1.128, "PBEsol": 1.113, "RPBE": 0.838}, {"member": "W(211)", "note": "Its own record lists a doubt.", "PBEsol": 0.956, "r²SCAN+rVV10": 0.936, "RPBE": 0.675}], "agreement": {"margin": 0.02, "all methods": {"on_each_member's_sign": {"agree": 2, "disagree": 0}, "on_each_pair's_order": {"agree": 1, "disagree": 0}}, "PBEsol against r²SCAN+rVV10": {"on_each_member's_sign": {"agree": 2, "disagree": 0}, "on_each_pair's_order": {"agree": 1, "disagree": 0}, "mean_difference": 0.0025, "mean_absolute_difference_as_percent_of_the_mean_size": 1.7, "mean_absolute_difference_in_changes_between_members_as_percent_of_their_mean_size": 18.2}, "RPBE against r²SCAN+rVV10": {"on_each_member's_sign": {"agree": 2, "disagree": 0}, "on_each_pair's_order": {"agree": 1, "disagree": 0}, "mean_difference": -0.275, "mean_absolute_difference_as_percent_of_the_mean_size": 26.7, "mean_absolute_difference_in_changes_between_members_as_percent_of_their_mean_size": 15.1}}}, {"quantity": "adsorption energy, in eV", "methods_and_checks": ["Plane-wave PAW in the DFT code. Sites and paths were searched on a learned potential that was corrected to each member's first method, and were converged in every semilocal one, while any hybrid's values are single points. An adsorption energy is from the clean slab and the free atom, and is negative where the atom binds. Against 26 measured adsorption energies of metal atoms, nearly all on metals, r²SCAN+rVV10's median error is 26% (0.53 eV; always guessing the measured median gives 15%), and it binds too strongly in 21. That misses our mark of 10%."], "members": [{"member": "Mo(211)", "note": "Its own record lists a doubt.", "r²SCAN+rVV10": -4.184, "PBEsol": -4.171, "RPBE": -3.255}, {"member": "W(211)", "note": "Its own record lists a doubt.", "PBEsol": -4.288, "r²SCAN+rVV10": -4.311, "RPBE": -3.361}], "agreement": {"margin": 0.02, "all methods": {"on_each_member's_sign": {"agree": 2, "disagree": 0}, "on_each_pair's_order": {"agree": 1, "disagree": 0}}, "PBEsol against r²SCAN+rVV10": {"on_each_member's_sign": {"agree": 2, "disagree": 0}, "on_each_pair's_order": {"agree": 1, "disagree": 0}, "mean_difference": 0.018, "mean_absolute_difference_as_percent_of_the_mean_size": 0.4, "mean_absolute_difference_in_changes_between_members_as_percent_of_their_mean_size": 7.9}, "RPBE against r²SCAN+rVV10": {"on_each_member's_sign": {"agree": 2, "disagree": 0}, "on_each_pair's_order": {"agree": 1, "disagree": 0}, "mean_difference": 0.94, "mean_absolute_difference_as_percent_of_the_mean_size": 22.1, "mean_absolute_difference_in_changes_between_members_as_percent_of_their_mean_size": 16.5}}}]}